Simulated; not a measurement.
{"formula": "Gd3AlC", "space_group": "Pm-3m", "property": "altermagnetism and spin splitting", "method": {"name": "r²SCAN", "program": "dft", "known_error": "Its classing of a given order agreed with a second analysis for all 137 antiferromagnets in our tests, so it is as sure as the calculated order and structure."}, "notes": ["The remaining notes are on the crystal's structure and ground state.", "r²SCAN can choose the wrong magnetic order in a metal."], "caution": "The crystal's structure or ground state is in some doubt; see the notes after the results.", "structure": {"cell": {"a": 4.944}, "sites": [["Gd", "3c", 0, 0.5, 0.5], ["Al", "1a", 0, 0, 0], ["C", "1b", 0.5, 0.5, 0.5]], "relaxed_in": "r²SCAN", "starting_structure": "a calculated one from the Materials Project"}, "values": {"is_altermagnet": false, "largest_spin_moment_within_a_sphere_μB": 7.0}, "ground_state": {"method": "r²SCAN", "program": "dft", "energy_above_hull_meV_per_atom": 0, "magnetic_order": "antiferromagnetic"}, "notes_on_the_results": {"notes": ["In the calculated order, spins are opposed in 1/3 of the Gd–Gd pairs at 3.50 Å and in 1/3 at 4.94 Å. The real crystal's pattern can be another.", "It isn't an altermagnet, since a translation takes one spin's atoms to the other's, which makes the two spins' bands the same at every k-point. None of the orders that were searched is one.", "The remaining notes are on the crystal's structure and ground state.", "In its magnetic order, a distortion strains the crystal by up to 0.3% and shifts atoms by up to 0.05 Å, which is averaged out in the structure that is given."]}}